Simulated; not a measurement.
{"formula": "Sr2Au4Ga3Si", "space_group": "P-4m2", "property": "electric field gradients and quadrupole couplings", "method": {"name": "r²SCAN", "program": "dft", "known_error": "These runs use's own PAW data, which differ from the ground state's."}, "notes": ["The gradients are for atoms at rest. Vzz is the tensor's principal value of largest size. A coupling is the size of eQVzz/h, for the isotope's tabulated quadrupole moment Q (Stone, IAEA, INDC(NDS)-0833, 2021). A site's number counts its element's sites in the structure's order.", "Spin–orbit coupling is left out, which can move the gradients at and beside Au. In our tests it moved some heavy elements' by next to nothing, and Bi's in Bi₂Se₃ by over half."], "caution": "Some of these results are doubtful; see the notes after them.", "structure": {"cell": {"a": 4.496, "c": 10.412}, "sites": [["Sr", "2g", 0, 0.5, 0.2531], ["Au", "1a", 0, 0, 0], ["Au", "1b", 0.5, 0.5, 0], ["Au", "2g", 0, 0.5, 0.6229], ["Ga", "1c", 0.5, 0.5, 0.5], ["Ga", "2g", 0, 0.5, 0.8724], ["Si", "1d", 0, 0, 0.5]], "relaxed_in": "r²SCAN", "starting_structure": "a calculated one from the Alexandria database"}, "values": {"sites": {"Sr": {"Vzz_1e21_V_per_m2": 1.23, "asymmetry": 0.6, "isotope": "87Sr", "quadrupole_coupling_size_MHz": 9.05, "highest_NQR_line_MHz": 1.46}, "Au1": {"Vzz_1e21_V_per_m2": 5.71, "asymmetry": 0.0, "Vzz_axis": "along c", "isotope": "197Au", "quadrupole_coupling_size_MHz": 75.6, "highest_NQR_line_MHz": 37.8}, "Au2": {"Vzz_1e21_V_per_m2": 6.42, "asymmetry": 0.0, "Vzz_axis": "along c", "isotope": "197Au", "quadrupole_coupling_size_MHz": 84.9, "highest_NQR_line_MHz": 42.5}, "Au3": {"Vzz_1e21_V_per_m2": -6.91, "asymmetry": 0.35, "Vzz_axis": "at right angles to c", "isotope": "197Au", "quadrupole_coupling_size_MHz": 91.4, "highest_NQR_line_MHz": 46.6}, "Ga1": {"Vzz_1e21_V_per_m2": -5.93, "asymmetry": 0.0, "isotope": "69Ga", "quadrupole_coupling_size_MHz": 24.5, "highest_NQR_line_MHz": 12.3}, "Ga2": {"Vzz_1e21_V_per_m2": -0.57, "asymmetry": 0.28, "isotope": "69Ga", "quadrupole_coupling_size_MHz": 2.36, "highest_NQR_line_MHz": 1.2}, "Si": {"Vzz_1e21_V_per_m2": -2.59, "asymmetry": 0.0}}}, "ground_state": {"method": "r²SCAN", "program": "dft", "energy_above_hull_meV_per_atom": 19, "magnetic_order": "none"}, "notes_on_the_results": {"notes": ["At Au1, a coarser mesh of k-points changes the gradient by 9%.", "At Au2, a coarser mesh of k-points changes the gradient by 13%.", "By Löwdin's projections in the DFT code, Au1's d orbitals hold 9.60 electrons, and dxy + dx²−y² − (dxz + dyz)/2 − dz² is 0.00, with z along the axis of Vzz; Au2's d orbitals hold 9.60 electrons, and dxy + dx²−y² − (dxz + dyz)/2 − dz² is 0.00, with z along the axis of Vzz; Au3's d orbitals hold 9.53 electrons, and dxy + dx²−y² − (dxz + dyz)/2 − dz² is +0.02, with z along the axis of Vzz. These counts move charge from anions to cations, so they compare only between sites with like neighbours, and to about 0.03 electron. A positive imbalance makes Vzz more positive, but uneven p orbitals, which aren't counted, often outweigh it.", "The gradient at Au1, Au2 and Au3 is less sure than the known error says. Those of linear gold(I) were 11 to 38% too small, and those of square-planar gold(III) up to 1.9 mm/s off, most of all where the measured one is near zero.", "At Sr, Ga1, Ga2 and Si, a coarser mesh of k-points may change the gradient by up to a quarter, or by 0.04 × 10²¹ V/m² where it is small."]}, "run_times": {"this_property": ["r²SCAN single point with electric field gradients (10 atoms, 1,960 k-points): 2.5 min on 4 vCPUs (Intel Xeon).", "r²SCAN single point with electric field gradients on a coarser k-mesh as a check (10 atoms, 864 k-points): 2.0 min on 4 vCPUs (Intel Xeon).", "r²SCAN single point (10 atoms, 432 k-points): 48 s on 4 vCPUs (AMD EPYC).", "Together these used 21 vCPU-minutes."]}}